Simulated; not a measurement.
{"formula": "SrMg2Au4Al", "space_group": "R-3m", "property": "plasma frequency and Fermi velocity", "method": {"name": "r²SCAN", "program": "The DFT code and BoltzTraP2 26.3.1", "known_error": "In our tests on 28 metals, its plasma frequencies missed the measured ones by 13% in the median and were mostly too high, most of all in the magnets Fe and FeSn, at 1.7 and 2.6 times the measured."}, "notes": ["BoltzTraP2 interpolated the bands from 144 irreducible k-points. The sums over the Fermi surface are at 300 K, without spin–orbit coupling. The plasma frequency is Drude's, unscreened. All electrons are taken to have one mean free path λ, which isn't calculated. Correlations that make electrons heavier are left out."], "structure": {"cell": {"a": 4.519, "c": 28.086}, "sites": [["Sr", "3a", 0, 0, 0], ["Mg", "6c", 0, 0, 0.2369], ["Au", "6c", 0, 0, 0.1364], ["Au", "6c", 0, 0, 0.4052], ["Al", "3b", 0, 0, 0.5]], "relaxed_in": "r²SCAN", "starting_structure": "a calculated one from the Alexandria database"}, "values": {"plasma_frequency_eV": 5.05, "rms_fermi_velocity_1e5_m_per_s": 6.99, "resistivity_times_mean_free_path_1e-16_ohm_m2": 15.3, "lowest_plasma_frequency_eV": 3.72, "highest_plasma_frequency_eV": 5.61, "resistivity_times_mean_free_path_along_best_axis_1e-16_ohm_m2": 13.2, "resistivity_times_mean_free_path_along_worst_axis_1e-16_ohm_m2": 22.2}, "ground_state": {"method": "r²SCAN", "program": "dft", "energy_above_hull_meV_per_atom": 87, "magnetic_order": "none"}, "notes_on_the_results": {"notes": ["The plasma frequency is 5.61 eV in the ab plane and 3.72 along c, with a root mean square of 5.05. On their own k-mesh, these sums have 0.41 states per eV and atom at the Fermi level.", "The resistivity times λ is 13.2 × 10⁻¹⁶ Ω m² in the ab plane and 22.2 along c, with a harmonic mean of 15.3."]}, "run_times": {"this_property": ["r²SCAN single point with band energies (8 atoms, 338 k-points, bands at 50 k-points): 17 s on 4 vCPUs (Intel Xeon).", "r²SCAN single point with band energies, 2 runs (8 atoms, 338 k-points): 7 s (bands at 144 k-points) and 18 s (bands at 320 k-points) on 16 vCPUs (AMD EPYC).", "BoltzTraP2, band interpolation and Boltzmann transport, 2 runs (8 atoms, 6 bands): 13 s (50 irreducible k-points) and 16 s (144 irreducible k-points) on 4 vCPUs (AMD EPYC).", "Together these used 9.7 vCPU-minutes."]}}